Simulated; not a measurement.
{"formula": "Tb2RuB6", "space_group": "Pbam", "property": "plasma frequency and Fermi velocity", "method": {"name": "r²SCAN", "program": "Our DFT code and BoltzTraP2 26.3.1", "known_error": "In our tests on 28 metals, its plasma frequencies missed the measured ones by 13% in the median and were mostly too high, most of all in the magnets Fe and FeSn, at 1.7 and 2.6 times the measured."}, "notes": ["BoltzTraP2 interpolated the bands from 1620 irreducible k-points. The sums over the Fermi surface are at 300 K, without spin–orbit coupling. The plasma frequency is Drude's, unscreened. All electrons are taken to have one mean free path λ, which isn't calculated. Correlations that make electrons heavier are left out.", "The remaining notes are on the crystal's structure and ground state.", "Tb is calculated as trivalent, with its 4f electrons held in the core, so their moment and levels are left out. Its PAW file is pslibrary's, regenerated with an added f projector that was set by agreement with VASP."], "values": {"plasma_frequency_eV": 1.61, "rms_fermi_velocity_1e5_m_per_s": 3.54, "resistivity_times_mean_free_path_1e-16_ohm_m2": 73.1, "lowest_plasma_frequency_eV": 1.19, "highest_plasma_frequency_eV": 1.8, "resistivity_times_mean_free_path_along_best_axis_1e-16_ohm_m2": 60.3, "resistivity_times_mean_free_path_along_worst_axis_1e-16_ohm_m2": 113}, "structure": {"cell": {"a": 9.169, "b": 11.527, "c": 3.676}, "sites": [["Tb", "4g", 0.056, 0.1272, 0], ["Tb", "4g", 0.1766, 0.4138, 0], ["Ru", "4g", 0.1379, 0.6786, 0], ["B", "4h", 0.0152, 0.2871, 0.5], ["B", "4h", 0.054, 0.5677, 0.5], ["B", "4h", 0.1129, 0.9687, 0.5], ["B", "4h", 0.1327, 0.814, 0.5], ["B", "4h", 0.2099, 0.2328, 0.5], ["B", "4h", 0.2468, 0.5802, 0.5]], "relaxed_in": "r²SCAN", "starting_structure": "a calculated one from the Materials Project"}, "ground_state": {"method": "r²SCAN", "program": "our DFT code", "energy_above_hull_meV_per_atom": 0, "magnetic_order_without_4f_moments": "none"}, "notes_on_the_results": {"notes": ["The plasma frequency is 1.80 eV along a, 1.76 along b and 1.19 along c, with a root mean square of 1.61. On their own k-mesh, these sums have 0.085 states per eV and atom at the Fermi level.", "The resistivity times λ is 60.3 × 10⁻¹⁶ Ω m² along a, 63.9 along b and 113 along c, with a harmonic mean of 73.1."]}, "run_times": {"this_property": ["Our DFT code, r²SCAN single point with band energies, 10 runs (36 atoms, 144 k-points): from 25 s (bands at 46 k-points) to 76 s (bands at 810 k-points) on 16 vCPUs (AMD EPYC), summing to 8.2 min.", "BoltzTraP2, band interpolation and Boltzmann transport, 5 runs (36 atoms, 6 bands): from 3 s (46 irreducible k-points) to 16 s (1,620 irreducible k-points) on 4 vCPUs (AMD EPYC), summing to 31 s.", "Together these used 2.2 vCPU-hours."]}}